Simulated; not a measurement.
{"material": "amorphous Tm₀.₆Ta₀.₄O₁.₉ on GaN", "family": "amorphous insulators on GaN and silicon carbide", "design": {"channel": "GaN", "host": "Tm", "guest": "Ta", "share": 0.4, "nitrogen": 0}, "what": "one cell of amorphous Tm₀.₆Ta₀.₄O₁.₉", "formula": "Ta14Tm20O65", "method": "Quenched from the melt with the learned potential PET-MAD, which also gave the vibrations, and relaxed with its cell in r²SCAN (our DFT code). The gap with vibrations is from one snapshot, so its difference from the gap at rest is noisy. A gap is at Γ. It passes over one filled level for every 20 anions, and up to as many empty ones that are spread over fewer than ten atoms. The optical permittivity is from r²SCAN in VASP.", "check_against_measurements": {"summary": "Barriers for holes were compared with 18 photoemission values from three groups, mostly of simple oxides on GaN. A change of insulator within one group's values was 0.63 eV off, against 1.03 eV for predicting no change, but among the metal oxides alone it was hardly better than predicting no change. Barriers for electrons failed the same check (1.6 eV off, no better than no change), and oxynitrides, the interface's own dipole and the other properties are unchecked.", "properties": {"barrier for holes": {"bar": "missed, with an error in a change of 0.63 eV, where 0.5 was allowed and predicting no change gives 1.03", "least_change_taken_as_resolved": "0.65 eV"}}, "failed": {"barrier for electrons": "an error in a change of 1.63 eV, against a bar of 0.50 and 1.60 for predicting no change"}}, "known_limit": "Against 12 measured cases on GaN and SiC, ten of this method's conduction edges were within about 0.8 eV, as often high as low. MgO's was about 3 eV too low, and that of an oxide of Al and Ti 1.5 eV too high. So a change in the barrier for electrons between insulators was no better than predicting none. Where our DFT code holds a lanthanide's 4f shell in the core, it uses pslibrary's PAW files with an added f projector. That projector was set by agreement with VASP, so a repeat in VASP isn't wholly independent.", "caveats": ["The learned potential treated Tm as Lu. DFT has Tm with its 4f shell in the core, so the edges leave out any 4f levels.", "By our own rule, a cell is partly crystallised if its cations' strongest Bragg peak is over half a perfect crystal's. Glassy ones have 0.15 to 0.4 of it, and some lie between.", "The hybrid's gaps of these glasses can miss those of real films by about 2 eV either way. Silica's is 9.9 eV against a measured 8.9 (Afanas'ev and Stesmans, 2000), and MgO's barriers on GaN are 2.3 eV for holes and 0.1 for electrons, against a measured 1.2 and 2.8 (Supardan and colleagues, 2019)."], "quench_ps": 14.1, "partly_crystallised": false, "density_g_cm3": 8.537, "optical_permittivity_zz": 3.842, "gap_ev": {"r2scan": 3.98, "hse06": 5.051, "dielectric_dependent_pbe0": 5.917, "dielectric_dependent_pbe0_with_vibrations": 5.867}, "cations": {"Ta": {"anions_around": 5.5, "median_bond_angstrom": 1.955}, "Tm": {"anions_around": 6.6, "median_bond_angstrom": 2.253}}, "largest_force_left_ev_angstrom": 0.031, "structure_from_learned_potential": {"lattice_angstrom": [[11.065, 0.0, 0.0], [0.0, 11.065, 0.0], [0.0, 0.0, 11.065]], "sites_fractional": [["O", 0.2935, 0.1616, 0.9305], ["Ta", 0.4462, 0.0678, 0.8501], ["Tm", 0.1038, 0.2413, 0.8425], ["O", 0.205, 0.862, 0.4842], ["O", 0.7278, 0.9792, 0.5312], ["O", 0.4758, 0.2367, 0.8176], ["O", 0.6954, 0.1862, 0.1866], ["Ta", 0.6325, 0.8562, 0.4074], ["O", 0.6138, 0.5385, 0.8978], ["O", 0.5895, 0.7648, 0.8331], ["Tm", 0.8798, 0.1221, 0.5858], ["O", 0.3295, 0.545, 0.3063], ["O", 0.8304, 0.7316, 0.7326], ["O", 0.341, 0.6909, 0.7558], ["O", 0.6863, 0.2207, 0.6724], ["Tm", 0.7417, 0.6771, 0.9665], ["O", 0.9873, 0.3469, 0.969], ["O", 0.5694, 0.0272, 0.7315], ["Tm", 0.8791, 0.3317, 0.3625], ["O", 0.0741, 0.1084, 0.9861], ["O", 0.2419, 0.1234, 0.4417], ["Tm", 0.3831, 0.0462, 0.3134], ["O", 0.5121, 0.7682, 0.3205], ["O", 0.366, 0.3849, 0.5533], ["Tm", 0.7377, 0.124, 0.839], ["O", 0.432, 0.4788, 0.7902], ["O", 0.1242, 0.6906, 0.3544], ["O", 0.8837, 0.5459, 0.9142], ["Tm", 0.3732, 0.3447, 0.9489], ["O", 0.8756, 0.4945, 0.4701], ["Ta", 0.6748, 0.0078, 0.1166], ["Tm", 0.1956, 0.0049, 0.6199], ["O", 0.3364, 0.9723, 0.749], ["O", 0.145, 0.8792, 0.0381], ["O", 0.3873, 0.6926, 0.9907], ["O", 0.5057, 0.2198, 0.3607], ["O", 0.5697, 0.4692, 0.3233], ["Tm", 0.2691, 0.5258, 0.6934], ["O", 0.6026, 0.6358, 0.1252], ["O", 0.7134, 0.9393, 0.2789], ["O", 0.8455, 0.967, 0.7667], ["Tm", 0.0073, 0.7609, 0.1297], ["Ta", 0.9552, 0.8238, 0.809], ["O", 0.977, 0.2279, 0.2229], ["O", 0.8096, 0.0737, 0.0215], ["Tm", 0.316, 0.7448, 0.3762], ["Ta", 0.0365, 0.8566, 0.4245], ["O", 0.0184, 0.2233, 0.4587], ["Tm", 0.6037, 0.3823, 0.7505], ["Tm", 0.7613, 0.6152, 0.5737], ["O", 0.9024, 0.8099, 0.9671], ["Ta", 0.5874, 0.3072, 0.2393], ["O", 0.9159, 0.2173, 0.7612], ["O", 0.9386, 0.8207, 0.2931], ["Tm", 0.8545, 0.2528, 0.0727], ["Tm", 0.1946, 0.2951, 0.5265], ["O", 0.5821, 0.068, 0.961], ["O", 0.3186, 0.8773, 0.2384], ["O", 0.5103, 0.0116, 0.1734], ["O", 0.4898, 0.3274, 0.1108], ["Tm", 0.2467, 0.8209, 0.8643], ["Ta", 0.0283, 0.5755, 0.4463], ["O", 0.6592, 0.8522, 0.0542], ["Tm", 0.0835, 0.5199, 0.9425], ["O", 0.0287, 0.4298, 0.7462], ["Ta", 0.8785, 0.4013, 0.8168], ["O", 0.9597, 0.7178, 0.522], ["Tm", 0.4677, 0.8175, 0.1253], ["Ta", 0.4781, 0.6401, 0.8585], ["O", 0.0733, 0.9984, 0.3152], ["Ta", 0.2118, 0.0384, 0.0421], ["Ta", 0.1084, 0.1608, 0.3112], ["Ta", 0.458, 0.4946, 0.4642], ["O", 0.2389, 0.1231, 0.189], ["O", 0.1423, 0.4972, 0.5391], ["O", 0.2222, 0.4132, 0.8492], ["O", 0.3824, 0.6284, 0.5248], ["Ta", 0.7117, 0.5831, 0.2353], ["O", 0.6323, 0.7613, 0.5575], ["O", 0.1191, 0.601, 0.1186], ["Tm", 0.6076, 0.1321, 0.5223], ["O", 0.1717, 0.185, 0.675], ["O", 0.0857, 0.6963, 0.8423], ["O", 0.1992, 0.325, 0.3213], ["O", 0.7665, 0.212, 0.4475], ["Ta", 0.1958, 0.4756, 0.2247], ["O", 0.841, 0.6376, 0.1425], ["O", 0.5053, 0.9712, 0.4466], ["O", 0.2375, 0.3989, 0.0855], ["O", 0.7295, 0.6808, 0.3718], ["O", 0.0973, 0.9175, 0.7693], ["O", 0.7442, 0.3097, 0.9071], ["O", 0.999, 0.9733, 0.5442], ["Tm", 0.6831, 0.8754, 0.6992], ["O", 0.3626, 0.951, 0.9768], ["O", 0.7559, 0.4052, 0.2154], ["O", 0.5897, 0.4944, 0.5674], ["O", 0.0291, 0.4764, 0.3021], ["O", 0.773, 0.4704, 0.7042]]}, "structure_after_r2scan": {"lattice_angstrom": [[11.073, -0.096, -0.095], [-0.096, 11.08, 0.527], [-0.095, 0.527, 11.047]], "sites_fractional": [["O", 0.2964, 0.139, 0.9414], ["Ta", 0.4473, 0.065, 0.8477], ["Tm", 0.106, 0.197, 0.8507], ["O", 0.202, 0.8562, 0.4784], ["O", 0.7265, 0.9848, 0.5368], ["O", 0.4565, 0.2337, 0.8027], ["O", 0.689, 0.2028, 0.1849], ["Ta", 0.6241, 0.8666, 0.4139], ["O", 0.609, 0.5246, 0.9155], ["O", 0.5923, 0.7532, 0.8437], ["Tm", 0.8925, 0.1103, 0.5816], ["O", 0.3288, 0.5621, 0.2975], ["O", 0.8336, 0.7323, 0.7384], ["O", 0.3337, 0.6803, 0.7678], ["O", 0.6723, 0.2335, 0.6746], ["Tm", 0.7535, 0.6479, 0.9633], ["O", 0.9941, 0.3169, 0.9441], ["O", 0.5764, 0.0242, 0.7399], ["Tm", 0.8847, 0.3358, 0.3555], ["O", 0.0873, 0.0686, 0.0102], ["O", 0.2461, 0.1205, 0.4397], ["Tm", 0.3882, 0.0647, 0.3138], ["O", 0.5015, 0.7826, 0.3234], ["O", 0.372, 0.3827, 0.5527], ["Tm", 0.7399, 0.1244, 0.8376], ["O", 0.4255, 0.4728, 0.8046], ["O", 0.1154, 0.6982, 0.3401], ["O", 0.8794, 0.5041, 0.9409], ["Tm", 0.3628, 0.3261, 0.949], ["O", 0.8705, 0.4994, 0.4531], ["Ta", 0.6752, 0.0242, 0.1236], ["Tm", 0.1983, 0.996, 0.6105], ["O", 0.3387, 0.971, 0.7479], ["O", 0.1607, 0.8492, 0.0424], ["O", 0.3914, 0.6847, 0.0021], ["O", 0.5072, 0.221, 0.3648], ["O", 0.5678, 0.4735, 0.3281], ["Tm", 0.2665, 0.5187, 0.6932], ["O", 0.6057, 0.6476, 0.1266], ["O", 0.7154, 0.9551, 0.2913], ["O", 0.8498, 0.9747, 0.7633], ["Tm", 0.0064, 0.7548, 0.1345], ["Ta", 0.96, 0.8226, 0.8122], ["O", 0.9794, 0.2499, 0.209], ["O", 0.809, 0.0992, 0.0292], ["Tm", 0.3072, 0.7533, 0.3674], ["Ta", 0.0324, 0.8565, 0.4174], ["O", 0.0246, 0.2194, 0.4449], ["Tm", 0.6011, 0.3852, 0.754], ["Tm", 0.774, 0.6257, 0.569], ["O", 0.8988, 0.8022, 0.9671], ["Ta", 0.5854, 0.3185, 0.2398], ["O", 0.9198, 0.2309, 0.7407], ["O", 0.9332, 0.8291, 0.2864], ["Tm", 0.8383, 0.2876, 0.064], ["Tm", 0.2006, 0.2865, 0.5185], ["O", 0.5819, 0.0829, 0.9603], ["O", 0.3044, 0.9043, 0.2226], ["O", 0.5093, 0.0201, 0.1759], ["O", 0.4805, 0.3376, 0.1142], ["Tm", 0.2492, 0.8136, 0.8717], ["Ta", 0.0305, 0.5696, 0.4408], ["O", 0.6615, 0.8727, 0.0673], ["Tm", 0.0842, 0.502, 0.9406], ["O", 0.0232, 0.4856, 0.7435], ["Ta", 0.8906, 0.3931, 0.797], ["O", 0.964, 0.7059, 0.5188], ["Tm", 0.4807, 0.8202, 0.121], ["Ta", 0.475, 0.6304, 0.8737], ["O", 0.0688, 0.0083, 0.3112], ["Ta", 0.2323, 0.0065, 0.0684], ["Ta", 0.1107, 0.1701, 0.2941], ["Ta", 0.4572, 0.5052, 0.4651], ["O", 0.2432, 0.1359, 0.1859], ["O", 0.1433, 0.4818, 0.5362], ["O", 0.2097, 0.3777, 0.8359], ["O", 0.3687, 0.6283, 0.5222], ["Ta", 0.7083, 0.5921, 0.2473], ["O", 0.6387, 0.7646, 0.5646], ["O", 0.1084, 0.5938, 0.1105], ["Tm", 0.6097, 0.1372, 0.5317], ["O", 0.1537, 0.1677, 0.6673], ["O", 0.0803, 0.6963, 0.8525], ["O", 0.2115, 0.3273, 0.3127], ["O", 0.7729, 0.2163, 0.4548], ["Ta", 0.2036, 0.4818, 0.2149], ["O", 0.8425, 0.6338, 0.1515], ["O", 0.5003, 0.9731, 0.4555], ["O", 0.2386, 0.4158, 0.071], ["O", 0.7186, 0.6937, 0.3727], ["O", 0.1015, 0.9213, 0.7742], ["O", 0.7418, 0.3087, 0.8904], ["O", 0.9969, 0.9575, 0.5414], ["Tm", 0.6866, 0.8733, 0.706], ["O", 0.3747, 0.9344, 0.9788], ["O", 0.7485, 0.4153, 0.2172], ["O", 0.5863, 0.5104, 0.5703], ["O", 0.0422, 0.475, 0.3054], ["O", 0.7708, 0.4811, 0.7067]]}, "run_times": ["r²SCAN and HSE06 on the channel's crystal in our DFT code (4 atoms): 11 s on 16 vCPUs (Intel Xeon).", "melt, quench and vibrations of the glass with PET-MAD, 6 runs (99 atoms): 1,842 to 2,835 s each on 4 vCPUs (AMD EPYC).", "r²SCAN relaxation of the glass in our DFT code, 6 runs (99 atoms): 150 to 745 s each on 16 vCPUs (AMD EPYC, Intel Xeon).", "levels of the glass in our DFT code, once with HSE06 and twice with dielectric-dependent PBE0, 6 runs (99 atoms): 195 to 895 s each on 16 vCPUs (AMD EPYC, Intel Xeon).", "melt and quench of the insulator on the channel with PET-MAD, 10 runs (281 atoms): 916 to 1,679 s each on 16 vCPUs (AMD EPYC, Intel Xeon).", "r²SCAN relaxation of the stack in our DFT code, 10 runs (371 atoms): 413 to 1,656 s each on 16 vCPUs (Intel Xeon)."]}